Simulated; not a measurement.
{"formula": "Ca2NAt", "space_group": "R-3m", "property": "electric field gradients and quadrupole couplings", "method": {"name": "r²SCAN", "program": "dft", "known_error": "In our tests on 74 crystals, 83 quadrupole couplings of various elements lay typically 10% from the measured ones, and within 25% four times in five, though small ones can be far off."}, "notes": ["The gradients are for atoms at rest. Vzz is the tensor's principal value of largest size. A coupling is the size of eQVzz/h, for the isotope's tabulated quadrupole moment Q (Stone, IAEA, INDC(NDS)-0833, 2021).", "Spin–orbit coupling is left out, which can move the gradients at and beside At. In our tests it moved some heavy elements' by next to nothing, and Bi's in Bi₂Se₃ by over half.", "We haven't compared a gradient at At with measurement, so the known error doesn't cover it.", "The remaining notes are on the crystal's structure and ground state.", "Nearly all the compounds of At from which the hull is built are copies of like elements' compounds, so a missing competing phase is likelier than usual.", "Spin–orbit coupling, left out unless a result names it, is strong in At. In our r²SCAN tests it raised four astatides' formation energies by 0.2 eV per At atom, lowered KAtF₄'s by as much, and narrowed the astatides' gaps by up to 0.9 eV.", "The gap in r²SCAN is typically 20 to 30% too narrow, by our tests.", "With spin–orbit coupling a gap in r²SCAN is usually too narrow, so it needn't be nearer the real one than the gap without."], "structure": {"cell": {"a": 3.851, "c": 22.293}, "sites": [["Ca", "6c", 0, 0, 0.2803], ["N", "3a", 0, 0, 0], ["At", "3b", 0, 0, 0.5]], "relaxed_in": "r²SCAN", "starting_structure": "a guess, made by putting other elements into another crystal's structure, with its cell estimated from like compounds, by learned potentials and a fit to DFT's volumes"}, "values": {"sites": {"Ca": {"Vzz_1e21_V_per_m2": 2.2, "asymmetry": 0.0, "isotope": "43Ca", "quadrupole_coupling_size_MHz": 2.17, "highest_NQR_line_MHz": 0.466}, "N": {"Vzz_1e21_V_per_m2": 0.68, "asymmetry": 0.0, "Vzz_axis": "along c", "isotope": "14N", "quadrupole_coupling_size_MHz": 0.336, "highest_NQR_line_MHz": 0.252}, "At": {"Vzz_1e21_V_per_m2": 58.5, "asymmetry": 0.0}}}, "ground_state": {"method": "r²SCAN", "program": "dft", "energy_above_hull_meV_per_atom": 0, "magnetic_order": "none"}, "notes_on_the_results": {"notes": ["By Löwdin's projections, N's p orbital along the axis of Vzz holds 1.46 electrons, and the two across it 1.46 each on average. These counts move charge from anions to cations, so they compare only between sites with like neighbours, and to about 0.03 electron. In our tests an imbalance of under 0.2 electron followed the gradient poorly."]}, "run_times": {"this_property": ["r²SCAN single point with electric field gradients (4 atoms, 400 k-points): 11 s on 4 vCPUs (Intel Xeon).", "r²SCAN single point (4 atoms, 400 k-points): 12 s on 4 vCPUs (Intel Xeon).", "Together these used 92 vCPU-seconds."]}}